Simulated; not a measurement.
{"formula": "Sr10(AsO4)6S", "space_group": "P-3", "property": "spin–orbit splittings at the band edges", "method": {"name": "r²SCAN with spin–orbit coupling", "program": "dft", "known_error": "In our tests on 11 semiconductors with no atom heavier than tellurium, r²SCAN's split-off energies were typically 5% under the measured ones (in Carrier and Wei, arXiv:cond-mat/0403409), while its gaps are usually too narrow, and its spin splittings have had only one test against measurement (Sakano et al., arXiv:1205.3005)."}, "notes": ["The bands, and so the gap, were made self-consistent with spin–orbit coupling, with no atom moved.", "The crystal has an inversion, which with time reversal keeps every level twofold, so no band's spins are split.", "The remaining notes are on the crystal's structure and ground state.", "The gap in r²SCAN is typically 20 to 30% too narrow, by our tests."], "values": {"r²SCAN_gap_without_the_coupling_eV": 3.37, "r²SCAN_gap_with_the_coupling_eV": 3.36, "valence_top_at": "A", "conduction_bottom_at": "Γ", "valence_spin_splitting_meV": 0, "valence_spin_splitting_coefficient_α_eV_Å": 0, "conduction_spin_splitting_meV": 0, "conduction_spin_splitting_coefficient_α_eV_Å": 0}, "structure": {"cell": {"a": 10.109, "c": 7.326}, "sites": [["Sr", "2d", "1/3", "2/3", 0.0154], ["Sr", "2d", "1/3", "2/3", 0.5207], ["Sr", "6g", 0.0123, 0.2559, 0.7566], ["As", "6g", 0.0279, 0.3985, 0.2539], ["O", "6g", 0.0694, 0.3029, 0.4121], ["O", "6g", 0.1065, 0.3866, 0.0557], ["O", "6g", 0.1165, 0.5885, 0.3], ["O", "6g", 0.1637, 0.6799, 0.7584], ["S", "1a", 0, 0, 0]], "relaxed_in": "r²SCAN", "starting_structure": "a guess, made by putting other elements into another crystal's structure, and relaxing or resizing it with learned potentials"}, "ground_state": {"method": "r²SCAN", "program": "dft", "energy_above_hull_meV_per_atom": 0, "magnetic_order": "none"}, "notes_on_the_results": {"notes": ["Without the coupling, neither edge is a threefold level that lies clear of the other bands, so no split-off energy is given."]}, "run_times": {"this_property": ["r²SCAN+SOC single point with band energies (41 atoms, 18 k-points, with a search for the band edges over many further k-points): 27 s on 16 vCPUs (AMD EPYC)."]}}